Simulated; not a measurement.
{"formula": "Ti4MoC4N", "space_group": "R-3m", "property": "Bader charges", "method": {"name": "r²SCAN, with Bader's analysis of the density", "program": "our DFT code", "known_error": "In our tests on over 100 crystals, our DFT code's and VASP's mean charges of an element differed by 0.01 e in the median, and by about 0.3 e at most, in perchlorates, where our DFT code's match a calculation with all the electrons."}, "notes": ["Sites are numbered by element in the order of the structure's list, and are given only where an element's atoms differ by 0.05 e or more.", "A Bader charge is not an oxidation state: in a salt it's usually smaller, and in an alloy it also counts how the atoms share the space.", "Our own script averages the atoms' charges, and gives any maximum of the density on a bond between two like atoms of a non-metal or metalloid to those atoms.", "Electrons between the atoms, as in an electride, count as an atom's unless the density has a maximum there."], "structure": {"cell": {"a": 3.044, "c": 37.429}, "sites": [["Ti", "6c", 0, 0, 0.1999], ["Ti", "6c", 0, 0, 0.4005], ["Mo", "3a", 0, 0, 0], ["C", "6c", 0, 0, 0.1009], ["C", "6c", 0, 0, 0.2995], ["N", "3b", 0, 0, 0.5]], "relaxed_in": "r²SCAN", "starting_structure": "a calculated one, made by putting other elements into a structure from the Materials Project or the Crystallography Open Database and relaxing it with the learned potential PET-OMat"}, "values": {"mean_charges_e": {"Ti": 1.81, "Mo": 1.54, "C": -1.76, "N": -1.76}, "charges_of_unlike_sites_e": {"Ti1": 1.84, "Ti2": 1.78, "C1": -1.86, "C2": -1.66}, "mean_basin_volumes_Å3": {"Ti": 7.7, "Mo": 10.8, "C": 11.7, "N": 11.7}}, "ground_state": {"method": "r²SCAN", "program": "our DFT code", "energy_above_hull_meV_per_atom": 57, "magnetic_order": "none"}, "run_times": {"this_property": ["Our DFT code, r²SCAN single point with Bader charges (10 atoms, 1,024 k-points): 23 s on 4 vCPUs (AMD EPYC)."]}}